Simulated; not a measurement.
{"formula": "LiCuO", "space_group": "I4/mmm", "property": "point defect", "of": {"defect": "Cl on O's site"}, "method": {"name": "r²SCAN supercell at one k-point, searched from several starting structures in PBEsol, corrected for its size, and set against HSE06's band edges", "program": "VASP 6.6.1, with our DFT code for the band edges and the permittivity, and pydefect 0.10.1 for the correction"}, "notes": ["Charges from +1 to −1 were calculated, in a supercell of 96 atoms whose images lie 11.4 Å apart. There, at one mean-value k-point, away from Γ, VASP relaxed eleven defect structures with PBEsol, and then, with r²SCAN, the best at each charge that the defect held. A relaxation stops, often at its first step in the second functional, once it is predicted to gain under 4 meV more in the first or 8 meV in the second, and that gain is counted. One that runs out of steps may have up to 50 meV left. The size correction (after Kumagai and Oba) uses a static permittivity of 6.4 to 8.6 by axis.", "Cl₂ and O₂ are taken as no richer than at 1000 K and 1 bar, and all else is at 0 K.", "Only the nearest neighbours are listed, so longer bonds may be left out.", "The remaining notes are on the crystal's structure and ground state.", "r²SCAN puts Cu's and Ag's filled d levels too high, so such a compound's gap is typically 0.8 to 1.5 eV too narrow, and can close."], "values": {"host_band_gap_eV": 2.29, "stable_charges": [1, 0, -1], "transition_levels": [{"charges": "+1/0", "above_valence_band_eV": 1.19, "below_conduction_band_eV": 1.11}, {"charges": "0/-1", "above_valence_band_eV": 1.79, "below_conduction_band_eV": 0.5}], "formation_energy_with_fermi_level_at_valence_band_top_eV": {"+1": 1.88, "0": 3.07, "-1": 4.86}, "formation_energy_with_fermi_level_in_mid_gap_eV": 3.03, "growth_for_these_energies": {"favours_the_defect": "most", "chemical_potentials_from_elements_at_0_K_eV": {"Cl": -1.85, "O": -1.61}, "in_equilibrium_with": ["elemental Cu", "solid LiCl from the Materials Project"]}, "unpaired_electrons": {"+1": 0, "0": 1, "-1": 0}, "capture_of_a_carrier": {"charge_before": 0, "captures": "hole", "zero_phonon_line_eV": 1.19, "relaxation_energy_eV": 0.19, "mean_phonon_energy_meV": 58, "huang_rhys_factor": 3.3, "classical_barrier_to_nonradiative_capture_eV": 1.26, "emission_peak_if_radiative_eV": 0.99, "emission_width_at_300_K_eV": 0.28}}, "structure": {"cell": {"a": 8.394, "c": 3.824}, "sites": [["Li", "8i", 0.3518, 0, 0], ["Cu", "8h", 0.3412, 0.3412, 0], ["O", "8j", 0.1904, 0.5, 0]], "relaxed_in": "r²SCAN", "starting_structure": "a measured one from the Crystallography Open Database"}, "ground_state": {"method": "r²SCAN", "program": "our DFT code", "energy_above_hull_meV_per_atom": 0, "magnetic_order": "none"}, "notes_on_the_results": {"notes": ["Aligned by the mean electrostatic potential, HSE06's valence-band top lies 0.66 eV below r²SCAN's, and its conduction-band bottom 0.11 eV above r²SCAN's, whose gap is 1.52 eV with the supercell's settings. Unless it is said below, a deep level stays put while those edges move, so its depth changes by that edge's shift.", "At a charge of +1, it has 1 Cu at 2.11 Å and 3 Li at 2.30 to 2.50 Å, where O had 2 Cu at 1.84 Å and 4 Li at 1.94 to 2.03 Å (of which 1 Li is now 2.91 Å away and 1 Cu is now 2.96 Å away), and lies 0.7 Å off the site, and one Cu atom has moved 2.8 Å off its site. At a charge of 0, with one unpaired electron and 56% of the atoms' spin on six Cu, it has 1 Cu at 2.12 Å and 3 Li at 2.26 to 2.45 Å, where O had 2 Cu at 1.84 Å and 4 Li at 1.94 to 2.03 Å (of which 1 Li is now 2.85 Å away and 1 Cu is now 3.08 Å away), and lies 0.7 Å off the site, and one Cu atom has moved 2.8 Å off its site. At a charge of −1, it has 1 Cu at 2.14 Å and 3 Li at 2.22 to 2.41 Å, where O had 2 Cu at 1.84 Å and 4 Li at 1.94 to 2.03 Å (of which 1 Li is now 2.70 Å away and 1 Cu is now 3.18 Å away), and lies 0.6 Å off the site, and one Cu atom has moved 2.8 Å off its site.", "At a charge of 0 the defect can capture a hole from the valence-band top, which frees 1.19 eV. The atoms then move, by 1.4 amu^½ Å in mass-weighted distance, and give 0.19 eV to phonons, so the emission peaks at 0.99 eV. Of that relaxation, 0.09 eV is the correction for the cell's size, mostly for the ions' polarisation beyond it. The motion and its forces are only those within the cell. By the forces that set off that motion, the phonons' mean energy is 58 meV, and so the Huang–Rhys factor is 3.3. That makes the band 0.25 eV wide at half its height in the cold, and 0.28 eV at 300 K. The two states' parabolas cross 1.3 eV up, which is the classical barrier to capture without light. Any error in HSE06's gap passes into these energies. Stiff modes rule the phonons' mean energy, so the Huang–Rhys factor is a lower bound. In our tests in GaN, this method's emission peaks were 0.15 to 0.9 eV too low."], "on_the_method": {"known_error": "Twenty donors' levels were 0.15 eV from measured ones on average, but the seven deeper than 0.1 eV were 0.4 off and the worst 1.4; formation energies were 0.5 eV off for Schottky and Frenkel pairs, nearly all in halides, and a like calculation of neutral oxygen vacancies was 0.8 eV off."}}, "run_times": {"this_property": ["Our DFT code, r²SCAN single point (12 atoms, 81 k-points): 9 s on 4 vCPUs (AMD EPYC).", "Our DFT code, HSE06 single point with band energies (12 atoms, 192 k-points, bands at 2 k-points): 51 s on 16 vCPUs (AMD EPYC).", "Our DFT code, r²SCAN single point with band energies (12 atoms, 192 k-points, bands at 4 k-points): 8 s on 4 vCPUs (AMD EPYC).", "Our DFT code, r²SCAN DFPT Γ-point phonons, permittivity and Born charges with their ground state (12 atoms, 160 k-points, further k-points of its own for the field's response): 24 s on 16 vCPUs (AMD EPYC).", "pydefect, finite-size charge corrections, 13 runs: 2 to 4 s each on 4 vCPUs (AMD EPYC), summing to 39 s.", "Its runs, timed or not, include those on the perfect crystal, and any on an element, but not those behind its hull of competing phases."]}}